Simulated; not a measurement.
{"formula": "Cr3MnRh12", "space_group": "P4/mmm", "property": "relaxed structure and formation energy", "method": {"name": "r²SCAN", "program": "dft", "known_error": "On magnetic metals in our tests, it missed measured formation enthalpies by 0.08 eV per atom and volumes by 2% on average. Its competing phases and elements may have used any of our builds. Put on one zero, their energies agreed within 0.13 meV per atom in nine of ten, but about one magnetic run in fifty ended in another state."}, "notes": ["A learned potential took the relaxation's first steps, and DFT finished it. No distortion of lower symmetry was looked for, except any that an order of spins or orbitals brings, so the crystal may be unstable against one.", "The hull is built from a list of measured and predicted phases of these elements, in the same method. Most of those were relaxed by a learned potential and then loosely by DFT, which in a few left the potential's cell as it was.", "In our tests the cohesive energies of 22 transition metals missed by 0.4 eV per atom on average, and a compound carries its elements' errors in proportion.", "The states at the Fermi level are averaged over about 0.1 eV.", "A label such as Cr1 counts that element's sites, in the structure's order.", "The formation energy is relative to antiferromagnetic bcc Cr, antiferromagnetic δ-Mn (lower in r²SCAN than its usual form) and fcc Rh.", "Our list of phases has no other structure of this formula, so none was compared.", "r²SCAN puts the magnetic metals Cr, Fe and Co too low in energy beside many of their compounds, so one that has been made can seem unstable, most of all where that element is among its competing phases. In our tests, the formation energies of CoSb, Co₂P, Zr₂Co, HfCo₂, FeGe, FeSi and Cr₃Si lay about 0.1 to 0.2 eV per atom above measured ones, but those of Pt's alloys with Cr or Fe (CrPt₃, FePt, FePt₃ and Fe₃Pt) lay about as far below.", "r²SCAN can give a metal moments that are too large, or that the real one lacks, and can choose the wrong order."], "structure": {"cell": {"a": 3.789, "c": 15.172}, "sites": [["Cr", "1a", 0, 0, 0], ["Cr", "2g", 0, 0, 0.2499], ["Mn", "1b", 0, 0, 0.5], ["Rh", "1c", 0.5, 0.5, 0], ["Rh", "1d", 0.5, 0.5, 0.5], ["Rh", "2h", 0.5, 0.5, 0.2493], ["Rh", "4i", 0, 0.5, 0.1248], ["Rh", "4i", 0, 0.5, 0.3732]], "relaxed_in": "r²SCAN", "before_relaxation": {"source": "a calculated one from the Alexandria database", "space_group": "P4/mmm", "cell": {"a": 3.8, "c": 15.21}, "sites": [["Cr", "1a", 0, 0, 0], ["Cr", "2g", 0, 0, 0.2523], ["Mn", "1b", 0, 0, 0.5], ["Rh", "1c", 0.5, 0.5, 0], ["Rh", "1d", 0.5, 0.5, 0.5], ["Rh", "2h", 0.5, 0.5, 0.2485], ["Rh", "4i", 0, 0.5, 0.1243], ["Rh", "4i", 0, 0.5, 0.3723]]}}, "values": {"formation_energy_eV_per_atom": -0.168, "energy_above_hull_meV_per_atom": 4, "cohesive_energy_eV_per_atom": 5.1, "band_gap_eV": 0.0, "states_at_fermi_level_per_eV_per_atom": 1.05, "unenhanced_sommerfeld_coefficient_mJ_per_K2_per_mol_of_atoms": 2.47, "density_g_per_cm3": 11.02, "volume_Å3_per_atom": 13.62, "magnetic_order": "antiferromagnetic", "kind_of_order_is_decided_in_this_method": true, "net_moment_μB_per_formula_unit": 0.0, "dimensions_of_bonding": 3, "is_polar": false, "nearest_neighbours_Å": {"Cr–Rh": 2.66, "Rh–Rh": 2.67, "Mn–Rh": 2.68}, "neighbours": {"Cr1 and Cr2": "12 Rh at 2.66 to 2.68 Å [cuboctahedron]", "Mn": "12 Rh (4 at 2.68 and 8 at 2.70 Å) [cuboctahedron]", "Rh1, Rh3 and Rh4": "8 Rh at 2.67 to 2.68 Å and 4 Cr at 2.68 Å [cuboctahedron]", "Rh2": "4 Mn at 2.68 Å and 8 Rh at 2.70 Å [cuboctahedron]", "Rh5": "2 Cr at 2.66 Å, 8 Rh (2 at 2.67, 4 at 2.68 and 2 at 2.70 Å) and 2 Mn at 2.70 Å [cuboctahedron]"}, "shortest_distances_of_other_pairs_Å": {"Cr–Cr": 3.79, "Mn–Mn": 3.79, "Cr–Mn": 3.79}, "lowest_mixture_of_other_formulas": [{"formula": "CrRh3", "space_group": "Pm-3m", "share_of_atoms": 0.75, "formation_energy_eV_per_atom": -0.155, "structure_is_from": "the Materials Project"}, {"formula": "MnRh7", "space_group": "Fm-3m", "share_of_atoms": 0.167, "formation_energy_eV_per_atom": -0.129, "structure_is_by_analogy": true}, {"formula": "MnRh", "space_group": "Pm-3m", "share_of_atoms": 0.083, "formation_energy_eV_per_atom": -0.42, "structure_is_from": "the Materials Project"}], "energy_above_that_mixture_meV_per_atom": 4}, "run_times": {"relaxation_and_ground_state": ["The learned potential PET-OMat, first guess at the structure, which DFT may not use (16 atoms): 10 s on 4 vCPUs (AMD EPYC).", "r²SCAN single point (16 atoms, 50 k-points, spin-polarised): 62 s on 4 vCPUs (Intel Xeon).", "r²SCAN single point (16 atoms, 243 k-points, spin-polarised, light settings): 36 s on 16 vCPUs (Intel Xeon).", "r²SCAN relaxation, 3 runs (spin-polarised, 5 steps): from 22 s (16 atoms, 196 k-points) to 38 s (32 atoms, 100 k-points) on 16 vCPUs, summing to 90 s.", "r²SCAN single point, 16 runs (spin-polarised): from 7 s (16 atoms, 243 k-points, light settings) to 2.2 min (32 atoms, 384 k-points) on 16 vCPUs, summing to 9.9 min.", "r²SCAN single point (16 atoms, 200 k-points, spin-polarised, light settings): 46 s on 4 vCPUs (Intel Xeon).", "r²SCAN single point with band energies (32 atoms, 384 k-points, bands at 69 k-points, spin-polarised): 2.6 min on 16 vCPUs (Intel Xeon).", "Together these used 4.0 vCPU-hours."]}}